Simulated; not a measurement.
{"formula": "BiVO4", "space_group": "I4_1/a", "property": "point defect", "of": {"defect": "F on O's site"}, "method": {"name": "r²SCAN supercell at one k-point, searched from several starting structures in PBEsol, corrected for its size, and set against HSE06's band edges", "program": "VASP 6.6.1, with our DFT code for the band edges and the permittivity, our DFT code for the search for higher spins, and pydefect 0.10.1 for the correction", "known_error": "Twenty donors' levels were 0.15 eV from measured ones on average, but the seven deeper than 0.1 eV were 0.4 off and the worst 1.4; formation energies were 0.5 eV off for Schottky and Frenkel pairs, nearly all in halides, and a like calculation of neutral oxygen vacancies was 0.8 eV off."}, "notes": ["Charges from +1 to −1 were calculated, in a supercell of 60 atoms whose images lie 10.0 Å apart. There, at one mean-value k-point, away from Γ, VASP relaxed nine defect structures with PBEsol, and then, with r²SCAN, the best at each charge that the defect held. A relaxation stops, often at its first step in the second functional, once it is predicted to gain under 4 meV more in the first or 8 meV in the second, and that gain is counted. One that runs out of steps may have up to 50 meV left. The size correction (after Kumagai and Oba) uses a static permittivity of 67 to 90 by axis. Of two sites it is on the one that is lowest at a charge of +1, by 0.01 eV in PBEsol. Its other charges were started only there, and on another site its levels may differ.", "Only the nearest neighbours are listed, so longer bonds may be left out. In such a compound of Bi and V, HSE06's gap may be too wide as well as too narrow, and the levels' depths err with it. The edges' error also passes into the formation energies of charged states, and of those with a shallow or localised carrier.", "The remaining notes are on the crystal's structure and ground state.", "With spin–orbit coupling a gap in r²SCAN is usually too narrow, so it needn't be nearer the real one than the gap without."], "caution": "Some of these results are doubtful; see the notes after them.", "values": {"host_band_gap_eV": 3.29, "stable_charges": [1, 0], "further_charges_may_be_stable": true, "transition_levels": [{"charges": "+1/0", "above_valence_band_eV": 2.19, "below_conduction_band_eV": 1.09}], "formation_energy_with_fermi_level_at_valence_band_top_eV": {"+1": -1.8, "0": 0.39}, "formation_energy_with_fermi_level_in_mid_gap_eV": -0.16, "growth_for_these_energies": {"favours_the_defect": "most", "chemical_potentials_from_elements_at_0_K_eV": {"F": -3.52, "O": -2.37}, "in_equilibrium_with": ["elemental Bi", "solid V₅O₉", "solid Bi₇O₅F₁₁ from the Materials Project"]}, "unpaired_electrons": {"+1": 0, "0": 1}, "capture_of_a_carrier": {"charge_before": 0, "captures": "hole", "zero_phonon_line_eV": 2.2, "relaxation_energy_eV": 0.84, "mean_phonon_energy_meV": 72, "huang_rhys_factor": null, "classical_barrier_to_nonradiative_capture_eV": 0.54, "emission_peak_if_radiative_eV": 1.35, "emission_width_at_300_K_eV": 0.62}}, "structure": {"origin_choice": 2, "cell": {"a": 5.121, "c": 11.621}, "sites": [["Bi", "4a", 0, 0.25, 0.125], ["V", "4b", 0, 0.25, 0.625], ["O", "16f", 0.1391, 0.0011, 0.7037]], "relaxed_in": "r²SCAN", "starting_structure": "a calculated one from the Materials Project"}, "ground_state": {"method": "r²SCAN", "program": "our DFT code", "energy_above_hull_meV_per_atom": 0, "magnetic_order": "none"}, "notes_on_the_results": {"notes": ["Aligned by the mean electrostatic potential, HSE06's valence-band top lies 0.46 eV below r²SCAN's, and its conduction-band bottom 0.42 eV above r²SCAN's, whose gap is 2.41 eV with the supercell's settings. These values leave out spin–orbit coupling, which narrows the ground state's gap by 0.14 eV. Unless it is said below, a deep level stays put while those edges move, so its depth changes by that edge's shift.", "At a charge of +1, it has 1 V at 1.83 Å, where O had 1 V at 1.72 Å. At a charge of 0, with one unpaired electron and 83% of the atoms' spin on one V, it has 1 V at 1.94 Å, where O had 1 V at 1.72 Å.", "Where a closed shell's last filled and first empty orbitals lay close in energy and were at least partly localised, our DFT code relaxed it in r²SCAN both without spin and as a triplet. For the charge of −1, where they lay 0.02 eV apart, the triplet was then relaxed in VASP too, and there it lies 1.07 eV lower than the closed shell once the spread carriers have moved with the band edges (0.65 eV lower before), and so takes its place. No state with opposed spins and no net moment was sought.", "At a charge of 0 the defect can capture a hole from the valence-band top, which frees 2.20 eV. The atoms then move, by 5.2 amu^½ Å in mass-weighted distance, and give 0.84 eV to phonons, so the emission peaks at 1.35 eV. Of that relaxation, 0.27 eV is the correction for the cell's size, mostly for the ions' polarisation beyond it. The motion and its forces are only those within the cell. By the forces that set off that motion, the phonons' mean energy is 72 meV, and so the Huang–Rhys factor is 12. That makes the band 0.58 eV wide at half its height in the cold, and 0.62 eV at 300 K. The two states' parabolas cross 0.54 eV up, which is the classical barrier to capture without light. Any error in HSE06's gap passes into these energies. Stiff modes rule the phonons' mean energy, and far softer ones the atoms' motion, so that Huang–Rhys factor can't be trusted. In our tests in GaN, this method's emission peaks were 0.15 to 0.9 eV too low.", "These further numbers aren't settled. A state at a charge of −1 isn't counted, since a carrier is too loosely held for this method to be trusted on its energy. If it is counted, then by r²SCAN's own states, at +1, 0 and −1, (0/−1) lies 0.11 eV below the conduction-band bottom. A carrier in a wide orbital is counted from its band edge there, and moves with it from r²SCAN to HSE06. The energy of so spread an electron depends on the cell. At its one k-point, the perfect crystal's lowest empty level lies 0.06 eV above the conduction-band bottom.", "F₂ and O₂ are taken as no richer than at 1000 K and 1 bar, and all else is at 0 K. With the Fermi level less than 1.80 eV above the valence-band top its energy is below zero, so it would form until it had pushed the Fermi level back.", "The remaining notes are on the crystal's structure and ground state.", "The crystal's relaxation began in space group C2/c with 12 atoms in the primitive cell, and ended within 0.03 Å of the higher symmetry of space group I4_1/a.", "Without spin–orbit coupling, a wide gap in r²SCAN of an oxide of Bi is typically within about 10% of the measured edge of absorption."]}, "run_times": {"this_property": ["Our DFT code, r²SCAN single point, 2 runs (12 atoms): 6 s (75 k-points) and 16 s (256 k-points) on 4 vCPUs (AMD EPYC).", "Our DFT code, r²SCAN single point with band energies (12 atoms, 75 k-points, bands at 125 k-points): 9 s on 16 vCPUs (AMD EPYC).", "Our DFT code, r²SCAN single point with band energies (12 atoms, 128 k-points, bands at 4 k-points): 12 s on 4 vCPUs (AMD EPYC).", "Our DFT code, HSE06 single point with band energies (12 atoms, 75 k-points, bands at 7 k-points): 92 s on 16 vCPUs (AMD EPYC).", "Our DFT code, r²SCAN DFPT Γ-point phonons, permittivity and Born charges with their ground state (12 atoms, 96 k-points, further k-points of its own for the field's response): 28 s on 16 vCPUs (AMD EPYC).", "Our DFT code, r²SCAN DFPT Γ-point phonons with their ground state (12 atoms, 384 k-points): 54 s on 16 vCPUs (AMD EPYC).", "pydefect, finite-size charge corrections, 12 runs: 2 to 5 s each on 4 vCPUs (AMD EPYC), summing to 32 s.", "Our DFT code, r²SCAN relaxation of a supercell's atoms, to compare its spins, 2 runs (60 atoms, 1 k-point): 92 s (4 steps) and 16 min (spin-polarised, 14 steps) on 4 vCPUs (Intel Xeon).", "Its runs, timed or not, include those on the perfect crystal, and any on an element, but not those behind its hull of competing phases."]}}